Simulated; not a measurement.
{"formula": "TlHg2UF6", "space_group": "Fm-3m", "property": "Bader charges", "method": {"name": "r²SCAN+U (U = 1 eV on uranium), with Bader's analysis of the density", "program": "our DFT code", "known_error": "In our tests on over 100 crystals, our DFT code's and VASP's mean charges of an element differed by 0.01 e in the median, and by about 0.3 e at most, in perchlorates, where our DFT code's match a calculation with all the electrons."}, "notes": ["A Bader charge is not an oxidation state: in a salt it's usually smaller, and in an alloy it also counts how the atoms share the space.", "Our own script averages the atoms' charges, and gives any maximum of the density on a bond between two like atoms of a non-metal or metalloid to those atoms.", "The values leave out spin–orbit coupling.", "The remaining notes are on the crystal's structure and ground state.", "The ground state's moments on uranium are the spins alone, without the orbital moments that spin–orbit coupling brings. The real moments on uranium, and their order, may be quite different, or they may vanish.", "In our tests on UO₂, CeO₂ and CeF₃, the gap in r²SCAN+U was about 1 to 3 eV too narrow (against the measured gaps in Chen and Kaltsoyannis, J. Phys. Chem. C 126, 11426, 2022; Lukens et al., Chemical Science, 2023; and Itoh et al., Journal of Luminescence, 2009).", "With spin–orbit coupling a gap in r²SCAN+U is usually too narrow, so it needn't be nearer the real one than the gap without.", "r²SCAN+U can choose the wrong magnetic order, or give one to a crystal that really has none."], "caution": "The crystal's structure or ground state is in some doubt; see the notes after the results.", "values": {"mean_charges_e": {"Tl": 0.92, "Hg": 0.07, "U": 3.15, "F": -0.7}, "mean_basin_volumes_Å3": {"Tl": 31.9, "Hg": 44.2, "U": 15.3, "F": 17.0}}, "structure": {"cell": {"a": 9.83}, "sites": [["Tl", "4a", 0, 0, 0], ["Hg", "8c", 0.25, 0.25, 0.25], ["U", "4b", 0.5, 0.5, 0.5], ["F", "24e", 0.288, 0, 0]], "relaxed_in": "r²SCAN+U (U = 1 eV on uranium)", "starting_structure": "a calculated one from the Alexandria database"}, "ground_state": {"method": "r²SCAN+U", "program": "our DFT code", "energy_above_hull_meV_per_atom": 86, "magnetic_order": "ferromagnetic", "kind_of_order_is_decided_in_this_method": false}, "notes_on_the_results": {"notes": ["The remaining notes are on the crystal's structure and ground state.", "The magnetic order is undecided, since the lowest states are too close to rank with confidence.", "The gap depends on the order: in r²SCAN+U and on the same k-points, another state, with opposed spins and no net moment, has a gap that is 0.06 eV wider."]}, "run_times": {"this_property": ["Our DFT code, r²SCAN+U single point with Bader charges (10 atoms, 6×6×6 k-mesh, spin-polarised): 29 s on 4 vCPUs (Intel Xeon)."]}}